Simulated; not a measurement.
{"formula": "LaAl3", "space_group": "P6_3/mmc", "property": "relaxed structure and ground state", "method": {"name": "MS2", "program": "VASP 6.6.1", "in_general": "The crystal is relaxed with density functional theory in VASP, a plane-wave PAW code, using MS2, a meta-GGA functional, with spin. DFT starts from a learned potential's guess (PET-MAD or PET-OMat) where that lies near the starting structure, and from the starting structure too where the guess goes far. A few collinear magnetic orders are tried wherever a moment survives, and the relaxation keeps the starting symmetry unless such an order lowers it. All this is at 0 K, for perfectly ordered crystals, without zero-point energy, spin–orbit coupling, a Hubbard U or long-range dispersion forces. VASP gives the energies, forces and stresses, and our own optimiser moves the atoms and the cell, with the stress corrected for the finite cutoff. In our tests, runs on one structure settled in states up to 0.17 eV per atom apart, and volumes were up to 8% too small."}, "structure": {"cell": {"a": 6.648, "c": 4.578}, "sites": [["La", "2c", "1/3", "2/3", 0.25], ["Al", "6h", 0.8616, 0.7232, 0.25]], "relaxed_in": "MS2", "starting_structure": "a calculated one from the Materials Project", "before_relaxation": {"space_group": "P6_3/mmc", "cell": {"a": 6.695, "c": 4.622}, "sites": [["La", "2c", "1/3", "2/3", 0.25], ["Al", "6h", 0.8645, 0.729, 0.25]]}}, "values": {"volume_Å3_per_atom": 21.9, "density_g_per_cm3": 4.17, "formation_energy_eV_per_atom": -0.464, "band_gap_eV": 0.0, "magnetic_order": "none"}, "notes_on_the_results": {"notes": ["Relaxed LaAl₃: space group P6_3/mmc, 8 atoms in the primitive cell, 21.90 Å³ per atom, 4.17 g/cm³", "Neighbours: La has 12 Al (6 at 3.21 and 6 at 3.34 Å) [distorted anticuboctahedron]. Al has 6 Al (2 at 2.76 and 4 at 2.79 Å) and 4 La (2 at 3.21 and 2 at 3.34 Å).", "Formation energy: −0.464 eV per atom, from double hcp La (space group P6_3/mmc) and fcc Al (space group Fm-3m).", "Magnetism: no moments survive from a start with parallel spins.", "Band gap (MS2): none, so it is a metal. The density of states at the Fermi level, averaged over about 0.1 eV, is 0.37 per eV per atom."]}, "run_times": {"this_calculation": ["VASP, MS2 single point, 2 runs (8 atoms): 97 s (36 k-points, spin-polarised, light settings) and 2.5 min (324 k-points) on 4 vCPUs (AMD EPYC).", "The learned potential PET-OMat, finite-difference Hessian to precondition DFT's relaxation, 2 runs (8 atoms): 9 to 11 s each on 4 vCPUs.", "VASP, MS2 relaxation (8 atoms, 175 k-points, 5 steps): 7.3 min on 4 vCPUs (AMD EPYC).", "VASP, MS2 relaxation (8 atoms, 324 k-points, 5 steps): 2.8 min on 16 vCPUs (Intel Xeon).", "VASP, MS2 single point with band energies (8 atoms, 324 k-points, bands at 78 k-points): 7.7 min on 4 vCPUs (AMD EPYC).", "Together these used 2.0 vCPU-hours."]}}